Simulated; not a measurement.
{"formula": "Sr2CrPt4Ge3", "space_group": "P-4m2", "property": "Bader charges", "method": {"name": "r²SCAN, with Bader's analysis of the density", "program": "our DFT code", "known_error": "In our tests on over 100 crystals, our DFT code's and VASP's mean charges of an element differed by 0.01 e in the median, and by about 0.3 e at most, in perchlorates, where our DFT code's match a calculation with all the electrons."}, "notes": ["Sites are numbered by element in the order of the structure's list, and are given only where an element's atoms differ by 0.05 e or more.", "A Bader charge is not an oxidation state: in a salt it's usually smaller, and in an alloy it also counts how the atoms share the space.", "Our own script averages the atoms' charges, and gives any maximum of the density on a bond between two like atoms of a non-metal or metalloid to those atoms.", "Electrons between the atoms, as in an electride, count as an atom's unless the density has a maximum there.", "The values leave out spin–orbit coupling.", "The remaining notes are on the crystal's structure and ground state.", "r²SCAN puts the magnetic metals Cr, Fe and Co too low in energy beside many of their compounds, so one that has been made can seem unstable, most of all where that element is among its competing phases.", "r²SCAN can give a metal moments that are too large, or that the real one lacks, and can choose the wrong order."], "structure": {"cell": {"a": 4.305, "c": 10.563}, "sites": [["Sr", "2g", 0, 0.5, 0.2507], ["Cr", "1a", 0, 0, 0], ["Pt", "1c", 0.5, 0.5, 0.5], ["Pt", "1d", 0, 0, 0.5], ["Pt", "2g", 0, 0.5, 0.8662], ["Ge", "1b", 0.5, 0.5, 0], ["Ge", "2g", 0, 0.5, 0.6297]], "relaxed_in": "r²SCAN", "starting_structure": "a calculated one from the Alexandria database"}, "values": {"mean_charges_e": {"Sr": 1.42, "Cr": 0.83, "Pt": -1.11, "Ge": 0.26}, "charges_of_unlike_sites_e": {"Pt1": -0.81, "Pt2": -0.82, "Pt3": -1.4, "Ge1": 0.16, "Ge2": 0.3}, "mean_basin_volumes_Å3": {"Sr": 17.4, "Cr": 13.0, "Pt": 24.5, "Ge": 16.6}}, "ground_state": {"method": "r²SCAN", "program": "our DFT code", "energy_above_hull_meV_per_atom": 55, "magnetic_order": "antiferromagnetic"}, "run_times": {"this_property": ["Our DFT code, r²SCAN single point with Bader charges (20 atoms, 243 k-points, spin-polarised): 66 s on 16 vCPUs (AMD EPYC)."]}}